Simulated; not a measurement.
{"formula": "Cu2O", "space_group": "Pn-3m", "property": "refractive index and optical absorption", "method": {"name": "r²SCAN by independent particles, moved to HSE06's gap, without excitons, local fields, phonons or spin–orbit coupling", "program": "dft", "known_error": "In our tests on 54 crystals with direct gaps over 1.2 eV, it missed the refractive index measured below the gap by 3% on average, while Abbe numbers were about a quarter too high, and absorption near the edge was often only half the measured."}, "notes": ["The onsets share the error of HSE06's gap. In our tests on 80 compounds of Cu or Ag, HSE06 missed the measured gap by 0.35 eV on average, and was usually too narrow.", "The remaining notes are on the crystal's structure and ground state.", "r²SCAN binds monovalent Cu in oxides too weakly against divalent Cu and the metal, by about 0.1 eV for each Cu atom in our test against measurement. So it makes Cu₂O unstable against CuO and Cu, though the real one is stable.", "r²SCAN puts Cu's and Ag's filled d levels too high, so such a compound's gap is typically 0.8 to 1.5 eV too narrow, and can close."], "caution": "Some of these results are doubtful; see the notes after them.", "values": {"refractive_index_at_long_wavelengths": 2.59, "electronic_permittivity": 6.7, "refractive_index_at_589_nm": 2.83, "abbe_number": null, "onset_of_direct_absorption_at_1_per_μm_eV": 2.67, "onset_above_band_gap_eV": 0.64, "onset_of_direct_absorption_at_10_per_μm_eV": 2.86, "direct_absorption_at_589_nm_per_μm": 0, "efficiency_of_an_ideal_solar_cell_0.5_μm_thick_by_direct_absorption_percent": 6.9}, "measured": ["The measured electronic permittivity is 6.46 (quoted by Cipriano et al., Journal of Chemical Theory and Computation, 2020).", "The measured refractive index is 2.85, for light of 671 nm (assessed by Fleischer et al., U.S. Geological Survey Bulletin 1627, 1984).", "An index that is measured with visible or near-infrared light lies above its long-wavelength limit, and the more so the nearer the light is to the gap.", "Measured: electronic permittivity 6.46.", "Measured: electronic permittivity 6.25.", "Measured: refractive index 2.8 (cuprite).", "Measured: refractive index 2.848 (cuprite, single crystal, at 589 nm)."], "structure": {"origin_choice": 2, "cell": {"a": 4.246}, "sites": [["Cu", "4b", 0, 0, 0], ["O", "2a", 0.25, 0.25, 0.25]], "relaxed_in": "r²SCAN", "starting_structure": "a measured one from the Crystallography Open Database"}, "ground_state": {"method": "r²SCAN", "program": "dft", "energy_above_hull_meV_per_atom": 27, "magnetic_order": "none"}, "notes_on_the_results": {"notes": ["Every transition is moved up by 1.24 eV, which makes the least direct gap 2.03 eV, as in HSE06. That is also its band gap.", "The transition across r²SCAN's least direct gap, at Γ, is forbidden or nearly so: its Kane energy 2|p|²/m is under 0.01 eV. The first transition at that point whose mean Kane energy is 1 eV or more lies 0.65 eV higher.", "Direct absorption that is under 1 per μm, but can still matter in a thick piece, begins at the least direct gap of 2.03 eV.", "Up to 9 eV, the mean ε₂, smoothed, has peaks of 13 at 4.5 eV and 12 at 5.5 eV.", "The index rises by 0.2889 from 656 to 486 nm, for an Abbe number of 6.3, which doesn't count, since the crystal absorbs at or near those wavelengths.", "Sunlight (AM1.5G) offers 13.9 mA/cm² above the band gap of 2.03 eV, of which a film 500 nm thick on a mirror, with no reflection at its front, absorbs 4.4. With only the radiative loss of a perfect absorber with that gap, a film's efficiency would be 6.9%. That is as uncertain as the absorption near the edge.", "The shift exceeds the gap that it corrects, so the strength of the absorption near the edge is uncertain.", "Spin–orbit coupling, which is left out, narrows the band gap by 0.08 eV, and may move the onsets by as much."]}, "run_times": {"this_property": ["HSE06 single point (6 atoms, 256 k-points): 7 s on 16 vCPUs (Intel Xeon).", "r²SCAN single point with independent-particle optics, 2 runs (6 atoms, 500 k-points): 7 s (1 k-point for the optics, 9 empty bands) and 91 s (18 empty bands) on 4 vCPUs (Intel Xeon).", "Together these used 8.4 vCPU-minutes."]}}